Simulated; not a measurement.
{"formula": "ZnMnS2", "space_group": "P3m1", "property": "electronic permittivity and Born charges", "method": {"name": "HSE06 perturbation theory, with the ions held, on the structure from r²SCAN, in its magnetic order and averaged over that order's domains", "program": "dft", "known_error": "In our tests of HSE06 on 15 magnetic insulators, beside four in which it gave no value or didn't finish, the electronic permittivity was typically 6% from the measured one, and no crystal's mean error was much over 10%, except in two compounds of Eu, whose values were 20 and 51% too high."}, "notes": ["The indices and the reflectance, at normal incidence, hold well below the gap and above the vibrations, and the polarisability is by Clausius and Mossotti's relation. A single permittivity is a mean over directions, and the single index and the reflectance follow from the mean electronic permittivity. The principal indices are listed lowest first, and the birefringence is their spread.", "Tensors have x along a and y in the plane of a and b, and a Born tensor is that of the atom at its site's listed position, with a row for each direction of the field. An element's sites are numbered in the structure's order.", "The structure's stability wasn't tested in HSE06.", "The remaining notes are on the crystal's structure and ground state.", "r²SCAN can choose the wrong magnetic order, or give one to a crystal that really has none."], "caution": "Some of these results are doubtful; see the notes after them.", "values": {"electronic_permittivity": 5.09, "refractive_index": 2.26, "principal_refractive_indices": [2.255, 2.255, 2.26], "birefringence": 0.005, "reflectance_below_the_gap": 0.149, "electronic_polarisability_Å3_per_formula_unit": 11.3, "electronic_permittivity_tensor": [[5.08, 0, 0], [0, 5.08, 0], [0, 0, 5.11]], "born_charges_e": [{"site": "Zn", "mean": 2.03, "tensor": [[2.02, 0, 0], [0, 2.02, 0], [0, 0, 2.06]]}, {"site": "Mn", "mean": 1.87, "tensor": [[1.82, 0, 0], [0, 1.82, 0], [0, 0, 1.95]]}, {"site": "S1", "mean": -1.91, "tensor": [[-1.86, 0, 0], [0, -1.86, 0], [0, 0, -2.0]]}, {"site": "S2", "mean": -1.99, "tensor": [[-1.99, 0, 0], [0, -1.99, 0], [0, 0, -2.01]]}]}, "structure": {"cell": {"a": 3.851, "c": 6.393}, "sites": [["Zn", "1a", 0, 0, 0], ["Mn", "1b", "1/3", "2/3", 0.4988], ["S", "1a", 0, 0, 0.6338], ["S", "1b", "1/3", "2/3", 0.1204]], "relaxed_in": "r²SCAN", "starting_structure": "a calculated one from the Materials Project"}, "ground_state": {"method": "r²SCAN", "program": "dft", "energy_above_hull_meV_per_atom": 17, "magnetic_order": "antiferromagnetic"}, "notes_on_the_results": {"notes": ["Those differ slightly, which adds to the error of any difference between the runs, and can by itself fail a check.", "The field's k-mesh was a little too coarse. So HSE06's response is corrected by half of the change that PBEsol+U shows from that mesh to a converged one, since HSE06's electronic permittivity changed by about that share in our tests. Uncorrected, the mean electronic permittivity is 5.01.", "The remaining notes are on the crystal's structure and ground state.", "A non-collinear magnetic order, of which none was calculated, is likely to be lower.", "In its magnetic order, a distortion strains the crystal by up to 0.2% and shifts atoms by up to 0.02 Å, which is averaged out in the structure that is given.", "Without a U, the gap in r²SCAN of a compound with moments on an open d shell can be several times too narrow."]}, "run_times": {"this_property": ["HSE06 single point (16 atoms, 16 k-points, spin-polarised): 35 s on 16 vCPUs (Intel Xeon).", "HSE06 DFPT permittivity and Born charges with their ground state (16 atoms, 16 k-points, spin-polarised): 13 min on 32 vCPUs (AMD EPYC).", "PBEsol+U single point (16 atoms, 36 k-points, spin-polarised): 15 s on 4 vCPUs (AMD EPYC).", "PBEsol+U single point (16 atoms, 108 k-points, spin-polarised): 16 s on 16 vCPUs (Intel Xeon).", "PBEsol+U single point with band energies, 3 runs (16 atoms, 108 k-points, spin-polarised): from 18 s (bands at 5 k-points) to 35 s (bands at 73 k-points) on 16 vCPUs (Intel Xeon), summing to 82 s.", "PBEsol+U DFPT permittivity and Born charges with their ground state (16 atoms, 16 k-points, spin-polarised): 51 s on 16 vCPUs (AMD EPYC).", "PBEsol+U DFPT permittivity and Born charges with their ground state (16 atoms, 48 k-points, further k-points of its own for the field's response, spin-polarised): 1.7 min on 16 vCPUs (Intel Xeon).", "Together these used 8.0 vCPU-hours."]}}